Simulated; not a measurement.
{"formula": "TeF4", "space_group": "P2_12_12_1", "property": "Seebeck coefficient against doping and temperature", "of": {"carriers": "holes"}, "method": {"name": "Boltzmann equation at a constant relaxation time, on r²SCAN's bands with spin–orbit coupling and without rVV10", "program": "The DFT code and BoltzTraP2 26.3.1", "known_error": "In our only tests with gaps over 1 eV in r²SCAN, on three oxides and TiCoSb, whose gaps reach 2.2 eV, it fell short of all 14 measured coefficients, typically by a third. Our checks add no k-points between the lines that a note describes, so a value can occasionally be off by several times what they show, above all where many bands cross near an edge, as in a supercell."}, "notes": ["Each mass is that of one parabolic band with as many holes and the same conductivity or Seebeck coefficient.", "The values without an axis are for grains of all orientations side by side.", "While one sign of carrier conducts, the coefficient depends on how the relaxation time changes with energy, and not on its length. The second set of values has scattering in proportion to the density of states, which in doped crystals missed measurements by more, nearly always falling short, and sometimes had the wrong sign.", "Doping only moves the Fermi level in the static crystal's bands, which is crude at 10²¹ per cm³. Phonon drag and polarons are left out, and whether the crystal can be so doped or so heated isn't calculated.", "The remaining notes are on the crystal's structure and ground state.", "The gap of a halide in r²SCAN+rVV10 is typically 25 to 35% too narrow, by our tests.", "With spin–orbit coupling a gap in r²SCAN+rVV10 is usually too narrow, so it needn't be nearer the real one than the gap without."], "caution": "Some of these results are doubtful; see the notes after them.", "values": {"net_doping_per_cm3": [1e+18, 1e+19, 1e+20, 1e+21], "seebeck_coefficient_microvolt_per_K": {"300 K": [654, 457, 264, 104], "600 K": [745, 547, 350, 162], "900 K": [786, 588, 390, 195]}, "seebeck_coefficient_with_scattering_by_density_of_states_microvolt_per_K": {"300 K": [584, 387, 199, 69], "600 K": [695, 497, 302, 135], "900 K": [757, 558, 362, 179]}, "seebeck_coefficient_by_axis_microvolt_per_K": {"a": {"300 K": [655, 457, 264, 96], "600 K": [732, 534, 336, 144], "900 K": [765, 567, 368, 170]}, "b": {"300 K": [664, 466, 274, 115], "600 K": [758, 560, 363, 174], "900 K": [799, 601, 403, 207]}, "c": {"300 K": [626, 428, 234, 66], "600 K": [699, 501, 303, 113], "900 K": [734, 535, 337, 140]}}, "conductivity_over_relaxation_time_1e18_per_ohm_m_s": {"300 K": [0.013, 0.13, 1.3, 12], "600 K": [0.011, 0.11, 1.1, 11], "900 K": [0.01, 0.1, 1.0, 9.7]}, "conductivity_over_relaxation_time_by_axis_1e18_per_ohm_m_s": {"a": {"300 K": [0.0073, 0.073, 0.72, 6.3], "600 K": [0.006, 0.06, 0.59, 5.3], "900 K": [0.005, 0.05, 0.49, 4.5]}, "b": {"300 K": [0.024, 0.24, 2.4, 23], "600 K": [0.023, 0.23, 2.3, 23], "900 K": [0.022, 0.22, 2.2, 22]}, "c": {"300 K": [0.0081, 0.081, 0.77, 5.0], "600 K": [0.0052, 0.051, 0.5, 3.8], "900 K": [0.0037, 0.037, 0.36, 2.9]}}, "fermi_level_below_the_valence_band_top_eV": {"300 K": [-0.13, -0.07, 0.0, 0.09], "600 K": [-0.32, -0.2, -0.08, 0.07], "900 K": [-0.53, -0.35, -0.17, 0.03]}, "conductivity_mass_in_electron_masses": {"300 K": [2.1, 2.1, 2.2, 2.4], "600 K": [2.5, 2.5, 2.5, 2.7], "900 K": [2.7, 2.7, 2.7, 2.9]}, "seebeck_mass_in_electron_masses": {"300 K": [3.5, 3.5, 3.5, 3.8], "600 K": [3.5, 3.5, 3.5, 3.4], "900 K": [3.2, 3.2, 3.2, 3.1]}, "highest_power_factor_over_relaxation_time_1e10_W_per_m_K2_s": {"300 K": 13, "600 K": 28, "900 K": 37}, "doping_at_that_power_factor_per_cm3": {"300 K": 6e+20, "600 K": 1e+21, "900 K": 1e+21}, "seebeck_coefficient_at_that_power_factor_microvolt_per_K": {"300 K": 136, "600 K": 165, "900 K": 195}, "gap_of_these_bands_eV": 4.82}, "structure": {"cell": {"a": 4.894, "b": 6.444, "c": 8.974}, "sites": [["Te", "4a", 0.1484, -0.0064, 0.3707], ["F", "4a", 0.1214, 0.678, 0.252], ["F", "4a", 0.0099, 0.1161, 0.9391], ["F", "4a", 0.1641, 0.974, 0.6913], ["F", "4a", 0.2113, 0.745, 0.926]], "relaxed_in": "r²SCAN+rVV10", "starting_structure": "a measured one from the Crystallography Open Database"}, "ground_state": {"method": "r²SCAN+rVV10", "program": "dft", "energy_above_hull_meV_per_atom": 0, "magnetic_order": "none"}, "notes_on_the_results": {"notes": ["The bands have a gap of 4.82 eV, against a gap of 4.99 eV without spin–orbit coupling.", "Within 0.3 eV of their top, the valence bands have maxima at the zone-boundary point k = (0.5, 0, 0) (one valley, shared by 2 bands). Here k is in the reciprocal axes of the conventional cell. Valleys with a barrier of under 15 meV between them count as one. Where two bands cross, the interpolation can make the crossing look like a valley.", "The sums count the calculated bands' states within 1.2 eV of the band edges, with BoltzTraP2's limit on the Fermi function's argument (fd._FD_XMAX) set to 60. For the second set, our script finds the mean squared velocity at each energy in bins of 0.005 meV, on up to eight randomly shifted k-meshes.", "BoltzTraP2 interpolated the bands from 405 k-points that symmetry leaves distinct, and misses further points near the edges by about 1 meV. The crystal's lattice planes lie up to 9.0 Å apart, so each k-point near a band edge was put on a line of 12 across the zone, at right angles to those planes. As a check, the sums were repeated with lines of half as many, and with a Fourier series that is smoother from one line to the next, each time with other random shifts. That changes the given tables of Seebeck coefficients and conductivities by 2% or less, with a coefficient's size taken as at least 86 μV/K and at most 500.", "The highest power factor is sought among the dopings of 10¹⁷ to 10²¹ per cm³ that give the coefficient the carriers' own sign, and leave the Fermi level within 0.5 eV of the gap. At 900 K it is still rising at one of those limits.", "The remaining notes are on the crystal's structure and ground state.", "Its volume ends 12% smaller and its cell's a ends 9% shorter than in the measured structure from which it began. The calculation leaves out thermal and zero-point expansion."]}, "run_times": {"this_property": ["r²SCAN single point, 2 runs (20 atoms): 15 s (36 k-points) and 36 s (144 k-points) on 4 vCPUs (AMD EPYC).", "r²SCAN single point with band energies (20 atoms, 36 k-points, bands at 72 k-points): 20 s on 16 vCPUs (AMD EPYC).", "r²SCAN single point with band energies, 2 runs (20 atoms, 36 k-points): 25 s (bands at 20 k-points) and 25 s (bands at 19 k-points) on 4 vCPUs (AMD EPYC).", "r²SCAN+SOC single point with band energies, 5 runs (20 atoms, 36 k-points): from 20 s (bands at 4 k-points) to 1.9 min (bands at 132 k-points) on 16 vCPUs, summing to 6.5 min.", "BoltzTraP2, band interpolation and Boltzmann transport, 3 runs (20 atoms, 16 bands): from 29 s (405 irreducible k-points) to 34 s (216 irreducible k-points) on 4 vCPUs (AMD EPYC), summing to 94 s.", "BoltzTraP2, band interpolation and search for valleys (20 atoms, 16 bands, 147 irreducible k-points): 2 s on 4 vCPUs (Intel Xeon).", "Together these used 2.0 vCPU-hours."]}}